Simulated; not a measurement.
{"formula": "RbCu2VS4", "space_group": "Ama2", "property": "relaxed structure and ground state", "method": {"name": "LDA", "program": "dft", "in_general": "The crystal is relaxed with density functional theory in a plane-wave PAW code, using LDA, the local density approximation, with spin. DFT starts from a learned potential's guess (PET-MAD or PET-OMat) where that lies near the starting structure, and from the starting structure too where the guess goes far. A few collinear magnetic orders are tried wherever a moment survives, and the relaxation keeps the starting symmetry unless such an order lowers it. All this is at 0 K, for perfectly ordered crystals, without zero-point energy, spin–orbit coupling, a Hubbard U or long-range dispersion forces.", "caveats": ["Its PAW files were made for PBE, and in tests two programs' LDA formation energies typically differed by 0.01 eV per atom, and by 0.02 in oxides."]}, "structure": {"cell": {"a": 7.145, "b": 17.6, "c": 5.267}, "sites": [["Rb", "4b", 0.25, 0.1818, 0], ["Cu", "4a", 0, 0, 0.263], ["Cu", "4b", 0.25, 0.3925, 0.2458], ["V", "4b", 0.25, 0.3904, 0.7464], ["S", "4b", 0.25, 0.2925, 0.5072], ["S", "4b", 0.25, 0.4929, 0.5072], ["S", "8c", 0.0026, 0.3915, 0.9845]], "relaxed_in": "LDA", "starting_structure": "a measured one from the Crystallography Open Database", "before_relaxation": {"space_group": "Ama2", "cell": {"a": 7.382, "b": 18.187, "c": 5.413}, "sites": [["Rb", "4b", 0.25, 0.1822, 0], ["Cu", "4a", 0, 0, 0.2703], ["Cu", "4b", 0.25, 0.3943, 0.2479], ["V", "4b", 0.25, 0.3911, 0.7486], ["S", "4b", 0.25, 0.296, 0.5118], ["S", "4b", 0.25, 0.4924, 0.5159], ["S", "8c", 0.0076, 0.3908, 0.9807]]}}, "values": {"volume_Å3_per_atom": 20.7, "density_g_per_cm3": 3.93, "formation_energy_eV_per_atom": -0.877, "band_gap_eV": 1.07, "least_direct_gap_eV": 1.21, "magnetic_order": "none"}, "measured": ["Measured at an unlisted temperature: a = 7.382 Å, b = 18.187 Å and c = 5.413 Å (Tillinski et al., Acta Crystallographica C, 2001; COD 2011900). The relaxed volume is 8.9% smaller. In the measured cell, the relaxed fractional coordinates put every atom within 0.07 Å of its measured place."], "notes_on_the_results": {"notes": ["Relaxed RbCu₂VS₄: space group Ama2, 16 atoms in the primitive cell, 20.70 Å³ per atom, 3.93 g/cm³", "Neighbours: Rb has 9 S at 3.25 to 3.60 Å [2 more S at 4.09 Å]. Cu1 and Cu2 have 4 S at 2.24 Å and 2 V at 2.63 to 2.64 Å [CuS₄ tetrahedron, angles 104 to 117°]. V has 4 S (1 at 2.14, 2 at 2.17 and 1 at 2.20 Å) and 4 Cu (3 at 2.63 and 1 at 2.64 Å) [VS₄ tetrahedron]. S1 has 1 V at 2.14 Å, 1 Cu at 2.24 Å (V–S–Cu 74°) and 4 Rb (1 at 3.25, 1 at 3.31 and 2 at 3.60 Å). S2 has 1 V at 2.20 Å, 3 Cu at 2.24 Å and 1 Rb at 3.32 Å. S3 has 1 V at 2.17 Å, 2 Cu at 2.24 Å and 2 Rb at 3.38 and 3.51 Å. The shortest Cu–Cu distance is 3.57 Å, Rb–V 3.91 Å and Rb–Cu 3.92 Å.", "Formation energy: −0.877 eV per atom, from bcc Rb (space group Im-3m), fcc Cu (space group Fm-3m), bcc V (space group Im-3m) and orthorhombic S₈ (space group Fddd).", "Magnetism: no moments survive from a start with parallel spins.", "Band gap (LDA): 1.07 eV, indirect, from the zone-boundary point k = (0, 0.5, 0.5) to Γ. The least direct gap is 1.21 eV, at a point near k = (0, 0.67, 0). Here k is in the reciprocal axes of the conventional cell."]}, "run_times": {"this_calculation": ["LDA single point, 2 runs (16 atoms): 25 s (36 k-points, spin-polarised) and 36 s (144 k-points) on 4 vCPUs (Intel Xeon).", "LDA relaxation (16 atoms, 36 k-points, 6 steps): 26 s on 4 vCPUs (Intel Xeon).", "LDA single point with band energies, 3 runs (16 atoms, 36 k-points): from 21 s (bands at 18 k-points) to 41 s (bands at 62 k-points) on 4 vCPUs (Intel Xeon), summing to 99 s.", "Together these used 12 vCPU-minutes."]}}